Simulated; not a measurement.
{"formula": "Zn2V2O7", "space_group": "C2/c", "property": "core-level binding energy in X-ray photoemission", "of": {"line": "V 2p3/2"}, "method": {"name": "HSE06 without the valence electrons' spin–orbit coupling, with a core electron taken out of one atom in a supercell of 88 atoms, and the valence electrons relaxed (ΔSCF)", "program": "dft", "known_error": "In our tests without moments, this calculation in HSE06 put 15 measured lines of elements past Ti too low by 0.4 to 2.8 eV, so only differences between one element's crystals should be set against measurements."}, "notes": ["The hole leaves the supercell charged. The DFT code adds 0.47 eV for its periodic images, with the electrons' permittivity of 4.1 to 4.3 that it gives in r²SCAN.", "Counted from the valence band's top, an energy tells as much of that top as of the atom's charge, and a spectrum that is counted from the Fermi level would lie higher.", "The energies are the calculation's own, with no measured line to set their scale. In the supercell, the DFT code's search for a lower state of the electrons was off. Satellites, vibrations and surfaces are left out.", "The remaining notes are on the crystal's structure and ground state.", "In our tests on thirteen oxides of pentavalent V, the gap in r²SCAN was from 13% narrower than the measured one to 30% wider, and more often wider."], "structure": {"cell": {"a": 7.466, "b": 8.264, "c": 10.099, "beta": 111.62}, "sites": [["Zn", "8f", 0.1774, 0.0744, 0.4792], ["V", "8f", 0.2439, 0.2546, 0.7937], ["O", "4e", 0, 0.6887, 0.25], ["O", "8f", 0.1108, 0.0962, 0.1048], ["O", "8f", 0.2151, 0.2704, 0.3617], ["O", "8f", 0.2162, 0.4167, 0.1143]], "relaxed_in": "r²SCAN", "starting_structure": "a calculated one from the Materials Project"}, "values": {"binding_energy_from_the_valence_band_top_eV": 514.23, "counted_from": "the valence band's top"}, "ground_state": {"method": "r²SCAN", "program": "dft", "energy_above_hull_meV_per_atom": 0, "magnetic_order": "none"}, "notes_on_the_results": {"notes": ["The same calculation in plain r²SCAN gives 517.29 eV. Part of that difference is the core's own, and alike in all of the element's crystals."]}, "run_times": {"this_property": ["HSE06 single point (22 atoms, 16 k-points): 1.7 min on 16 vCPUs (Intel Xeon).", "r²SCAN DFPT permittivity and Born charges with their ground state (22 atoms, 72 k-points): 3.2 min on 16 vCPUs (AMD EPYC).", "pydefect, image-charge correction: 2 s on 4 vCPUs (AMD EPYC).", "HSE06 ΔSCF core-level binding energy from a ground state and a spin-polarised core-hole run (88 atoms, 4 k-points): 25 min on 32 vCPUs (AMD EPYC).", "r²SCAN single point (22 atoms, 16 k-points): 5 s on 4 vCPUs (AMD EPYC).", "r²SCAN ΔSCF core-level binding energy from a ground state and a spin-polarised core-hole run (88 atoms, 4 k-points): 82 s on 16 vCPUs (AMD EPYC).", "Together these used 15 vCPU-hours."]}}